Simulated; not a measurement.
{"formula": "Ru2Zn2P", "space_group": "P4/mbm", "property": "plasma frequency and Fermi velocity", "method": {"name": "r²SCAN", "program": "The DFT code and BoltzTraP2 26.3.1", "known_error": "In our tests on 28 metals, its plasma frequencies missed the measured ones by 13% in the median and were mostly too high, most of all in the magnets Fe and FeSn, at 1.7 and 2.6 times the measured."}, "notes": ["BoltzTraP2 interpolated the bands from 357 irreducible k-points. The sums over the Fermi surface are at 300 K, without spin–orbit coupling. The plasma frequency is Drude's, unscreened. All electrons are taken to have one mean free path λ, which isn't calculated. Correlations that make electrons heavier are left out."], "values": {"plasma_frequency_eV": 4.03, "rms_fermi_velocity_1e5_m_per_s": 5.2, "resistivity_times_mean_free_path_1e-16_ohm_m2": 17.0, "lowest_plasma_frequency_eV": 2.48, "highest_plasma_frequency_eV": 6.02, "resistivity_times_mean_free_path_along_best_axis_1e-16_ohm_m2": 7.78, "resistivity_times_mean_free_path_along_worst_axis_1e-16_ohm_m2": 41.8}, "structure": {"cell": {"a": 5.951, "c": 4.067}, "sites": [["Ru", "4g", 0.1585, 0.6585, 0], ["Zn", "4h", 0.3498, 0.8498, 0.5], ["P", "2a", 0, 0, 0]], "relaxed_in": "r²SCAN", "starting_structure": "a calculated one from the Alexandria database"}, "ground_state": {"method": "r²SCAN", "program": "dft", "energy_above_hull_meV_per_atom": 63, "magnetic_order": "none"}, "notes_on_the_results": {"notes": ["The plasma frequency is 2.48 eV in the ab plane and 6.02 along c, with a root mean square of 4.03. On their own k-mesh, these sums have 0.33 states per eV and atom at the Fermi level.", "The resistivity times λ is 41.8 × 10⁻¹⁶ Ω m² in the ab plane and 7.78 along c, with a harmonic mean of 17.0."]}, "run_times": {"this_property": ["r²SCAN single point with band energies (10 atoms, 300 k-points, bands at 64 k-points): 13 s on 4 vCPUs (AMD EPYC).", "r²SCAN single point with band energies, 4 runs (10 atoms, 300 k-points): from 10 s (bands at 357 k-points) to 13 s (bands at 320 k-points) on 16 vCPUs (AMD EPYC), summing to 46 s.", "BoltzTraP2, band interpolation and Boltzmann transport, 3 runs (10 atoms, 4 bands): from 5 s (64 irreducible k-points) to 6 s (357 irreducible k-points) on 4 vCPUs (AMD EPYC), summing to 16 s.", "Together these used 14 vCPU-minutes."]}}